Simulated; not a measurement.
{"formula": "Sr2Ag3Ga4Al", "space_group": "P-4m2", "property": "relaxed structure and formation energy", "method": {"name": "r²SCAN", "program": "dft", "known_error": "On alloys and other crystals with few anions or none in our tests, it missed measured formation enthalpies by 0.05 eV per atom and volumes by 1.5% on average. Its competing phases and elements may have used any of our builds. Put on one zero, their energies agreed within 0.13 meV per atom in nine of ten, but about one magnetic run in fifty ended in another state."}, "notes": ["A learned potential took the relaxation's first steps, and DFT finished it. No distortion of lower symmetry was looked for, except any that an order of spins or orbitals brings, so the crystal may be unstable against one.", "The hull is built from a list of measured and predicted phases of these elements, in the same method. Most of those were relaxed by a learned potential and then loosely by DFT, which in a few left the potential's cell as it was.", "In our tests the cohesive energies of 22 transition metals missed by 0.4 eV per atom on average, and a compound carries its elements' errors in proportion.", "The states at the Fermi level are averaged over about 0.1 eV.", "A label such as Ag1 counts that element's sites, in the structure's order.", "The formation energy is relative to fcc Sr (ferromagnetic in r²SCAN, unlike the real metal; the moments lower that metal by about 8 meV per Sr atom), fcc Ag, α-Ga and fcc Al.", "Our list of phases has no other structure of this formula, so none was compared."], "values": {"formation_energy_eV_per_atom": -0.348, "energy_above_hull_meV_per_atom": 42, "cohesive_energy_eV_per_atom": 3.06, "band_gap_eV": 0.0, "states_at_fermi_level_per_eV_per_atom": 0.41, "unenhanced_sommerfeld_coefficient_mJ_per_K2_per_mol_of_atoms": 0.97, "density_g_per_cm3": 6.2, "volume_Å3_per_atom": 21.57, "magnetic_order": "none", "dimensions_of_bonding": 3, "is_polar": false, "nearest_neighbours_Å": {"Ag–Ga": 2.61, "Ga–Al": 2.65, "Sr–Ag": 3.37}, "neighbours": {"Sr": "6 Ag (4 at 3.37 and 2 at 3.56 Å), 8 Ga (4 at 3.37 and 4 at 3.55 Å) and 2 Al at 3.56 Å", "Ag1": "4 Ga at 2.65 Å, 4 Al at 3.10 Å and 4 Sr at 3.56 Å [distorted cuboctahedron]", "Ag2": "5 Ga (1 at 2.61 and 4 at 2.66 Å) and 4 Sr at 3.37 Å", "Ga1 and Ga2": "4 Ag at 2.66 Å, 4 Ga at 3.10 Å and 4 Sr at 3.55 Å [distorted cuboctahedron]", "Ga3": "3 Ag (1 at 2.61 and 2 at 2.65 Å), 2 Al at 2.65 Å and 4 Sr at 3.37 Å", "Al": "4 Ga at 2.65 Å, 4 Ag at 3.10 Å and 4 Sr at 3.56 Å [distorted cuboctahedron]"}, "lowest_mixture_of_other_formulas": [{"formula": "SrGa2", "space_group": "P6/mmm", "share_of_atoms": 0.45, "formation_energy_eV_per_atom": -0.602, "structure_is_from": "the Materials Project"}, {"formula": "SrAg8Al4", "space_group": "I4/mmm", "share_of_atoms": 0.217, "formation_energy_eV_per_atom": -0.176, "structure_is_from": "OQMD"}, {"formula": "Ag4Al", "space_group": "P2_13", "share_of_atoms": 0.167, "formation_energy_eV_per_atom": -0.062, "structure_is_by_analogy": true}, {"formula": "SrAgGa3", "space_group": "I-4m2", "share_of_atoms": 0.167, "formation_energy_eV_per_atom": -0.428, "structure_is_by_analogy": true}], "energy_above_that_mixture_meV_per_atom": 42}, "structure": {"cell": {"a": 4.389, "c": 11.195}, "sites": [["Sr", "2g", 0, 0.5, 0.2503], ["Ag", "1a", 0, 0, 0], ["Ag", "2g", 0, 0.5, 0.6335], ["Ga", "1c", 0.5, 0.5, 0.5], ["Ga", "1d", 0, 0, 0.5], ["Ga", "2g", 0, 0.5, 0.867], ["Al", "1b", 0.5, 0.5, 0]], "relaxed_in": "r²SCAN", "before_relaxation": {"source": "a calculated one from the Alexandria database", "space_group": "P-4m2", "cell": {"a": 4.384, "c": 11.503}, "sites": [["Sr", "2g", 0, 0.5, 0.2495], ["Ag", "1a", 0, 0, 0], ["Ag", "2g", 0, 0.5, 0.637], ["Ga", "1c", 0.5, 0.5, 0.5], ["Ga", "1d", 0, 0, 0.5], ["Ga", "2g", 0, 0.5, 0.8655], ["Al", "1b", 0.5, 0.5, 0]]}}, "notes_on_the_results": {"notes": ["No lower state came from starting with parallel spins."]}, "run_times": {"relaxation_and_ground_state": ["The learned potential PET-MAD, first guess at the structure, which DFT may not use (10 atoms): 10 s on 4 vCPUs (AMD EPYC).", "r²SCAN single point, 5 runs (10 atoms): from 15 s (144 k-points, light settings) to 33 s (384 k-points) on 4 vCPUs (AMD EPYC), summing to 1.8 min.", "r²SCAN relaxation, 2 runs (10 atoms): 13 s (196 k-points, 5 steps) and 13 s (384 k-points, 4 steps) on 16 vCPUs (AMD EPYC).", "r²SCAN single point with band energies (10 atoms, 196 k-points, bands at 121 k-points): 14 s on 16 vCPUs (AMD EPYC).", "Together these used 19 vCPU-minutes."]}}